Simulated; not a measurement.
{"series": "Core levels after adsorption of AlEt3 on the bare nonpolar faces of hexagonal semiconductors", "what_changes": "the compound", "about": "These values are gathered from the members' own records, and the series may have further members that aren't given here. A pair of members is compared in the methods that have both. The methods disagree on it if two put it in opposite orders, each by more than any stated margin, and it's otherwise too close to tell if one is within that margin. Signs are counted likewise. A percentage is null where the mean size is within the margin. Agreement between methods doesn't show that they're right.", "quantities": [{"quantity": "Al 2p3/2 binding energy from the clean face's vacuum level, in eV", "methods_and_checks": ["Plane-wave PAW DFT in VASP 6.6.1, as the difference of total energies with and without a core hole, corrected on a surface for the hole's periodic images. Each functional takes the same structure, which r²SCAN+rVV10 in our DFT code relaxed, mostly from a learned potential's proposal. Each element's binding energies are tied to one measured line, so the functionals' agreement on their size shows little, and it's their changes between members that test them. The runs have a frozen core, and on our test molecules r²SCAN's 2p shifts of Al, Si, P and S were on average 6 to 7% larger than all-electron PySCF's, by up to 0.6 eV, and some metals' were off by as large a share or more. A small shift whose initial- and final-state parts nearly cancel can be off by a larger one. A member with unlike atoms of an element gives the sort that its note names. Unless the quantity names an element, that atom can be of another element from one member to the next, as the one that binds comes first. Outside metals each face has its own zero, its vacuum level, so a change of binding energy between faces includes that of their potentials, and spectra wouldn't show it as it stands. Members can differ in their site and coverage, and their own records have the known errors."], "members": [{"member": "bare AlN(10-10)", "note": "2p3/2 of Al in AlEt3, bonded to 2 C, and to N of the surface; its own record has a doubt; its sort is unchecked against measurements", "r²SCAN": 78.17, "HSE06": 78.1, "PBEsol": 78.07}, {"member": "bare GaN(10-10)", "note": "2p3/2 of Al in AlEt3, bonded to 3 C, and to N of the surface; its sort is unchecked against measurements", "r²SCAN": 78.02, "HSE06": 77.92, "PBEsol": 77.93}], "agreement": {"margin": 0.1, "all methods": {"on_each_member's_sign": {"agree": 2, "disagree": 0}, "on_each_pair's_order": {"agree": 1, "disagree": 0}}, "HSE06 against r²SCAN": {"on_each_member's_sign": {"agree": 2, "disagree": 0}, "on_each_pair's_order": {"agree": 1, "disagree": 0}, "mean_difference": -0.085, "mean_absolute_difference_as_percent_of_the_mean_size": 0.1, "mean_absolute_difference_in_changes_between_members_as_percent_of_their_mean_size": 20.0}, "PBEsol against r²SCAN": {"on_each_member's_sign": {"agree": 2, "disagree": 0}, "on_each_pair's_order": {"agree": 1, "disagree": 0}, "mean_difference": -0.095, "mean_absolute_difference_as_percent_of_the_mean_size": 0.1, "mean_absolute_difference_in_changes_between_members_as_percent_of_their_mean_size": 6.7}}}, {"quantity": "shift from free AlEt3's Al bonded to 3 C, in eV", "methods_and_checks": ["Plane-wave PAW DFT in VASP 6.6.1, as the difference of total energies with and without a core hole, corrected on a surface for the hole's periodic images. Each functional takes the same structure, which r²SCAN+rVV10 in our DFT code relaxed, mostly from a learned potential's proposal. Each element's binding energies are tied to one measured line, so the functionals' agreement on their size shows little, and it's their changes between members that test them. The runs have a frozen core, and on our test molecules r²SCAN's 2p shifts of Al, Si, P and S were on average 6 to 7% larger than all-electron PySCF's, by up to 0.6 eV, and some metals' were off by as large a share or more. A small shift whose initial- and final-state parts nearly cancel can be off by a larger one. A member with unlike atoms of an element gives the sort that its note names. Unless the quantity names an element, that atom can be of another element from one member to the next, as the one that binds comes first. Outside metals each face has its own zero, its vacuum level, so a change of binding energy between faces includes that of their potentials, and spectra wouldn't show it as it stands. Members can differ in their site and coverage, and their own records have the known errors."], "members": [{"member": "bare AlN(10-10)", "note": "2p3/2 of Al in AlEt3, bonded to 2 C, and to N of the surface; counted from free AlEt3's Al bonded to 3 C; its own record has a doubt; its sort is unchecked against measurements", "r²SCAN": -0.74, "HSE06": -0.78, "PBEsol": -0.8}, {"member": "bare GaN(10-10)", "note": "2p3/2 of Al in AlEt3, bonded to 3 C, and to N of the surface; counted from free AlEt3's Al bonded to 3 C; its sort is unchecked against measurements", "r²SCAN": -0.89, "HSE06": -0.96, "PBEsol": -0.95}], "agreement": {"margin": 0.1, "all methods": {"on_each_member's_sign": {"agree": 2, "disagree": 0}, "on_each_pair's_order": {"agree": 1, "disagree": 0}}, "HSE06 against r²SCAN": {"on_each_member's_sign": {"agree": 2, "disagree": 0}, "on_each_pair's_order": {"agree": 1, "disagree": 0}, "mean_difference": -0.055, "mean_absolute_difference_as_percent_of_the_mean_size": 6.7, "mean_absolute_difference_in_changes_between_members_as_percent_of_their_mean_size": 20.0}, "PBEsol against r²SCAN": {"on_each_member's_sign": {"agree": 2, "disagree": 0}, "on_each_pair's_order": {"agree": 1, "disagree": 0}, "mean_difference": -0.06, "mean_absolute_difference_as_percent_of_the_mean_size": 7.4, "mean_absolute_difference_in_changes_between_members_as_percent_of_their_mean_size": 0.0}}}, {"quantity": "C 1s binding energy from the clean face's vacuum level, in eV", "methods_and_checks": ["Plane-wave PAW DFT in VASP 6.6.1, as the difference of total energies with and without a core hole, corrected on a surface for the hole's periodic images. Each functional takes the same structure, which r²SCAN+rVV10 in our DFT code relaxed, mostly from a learned potential's proposal. Each element's binding energies are tied to one measured line, so the functionals' agreement on their size shows little, and it's their changes between members that test them. The runs have a frozen core, and on our test molecules r²SCAN's 2p shifts of Al, Si, P and S were on average 6 to 7% larger than all-electron PySCF's, by up to 0.6 eV, and some metals' were off by as large a share or more. A small shift whose initial- and final-state parts nearly cancel can be off by a larger one. A member with unlike atoms of an element gives the sort that its note names. Unless the quantity names an element, that atom can be of another element from one member to the next, as the one that binds comes first. Outside metals each face has its own zero, its vacuum level, so a change of binding energy between faces includes that of their potentials, and spectra wouldn't show it as it stands. Members can differ in their site and coverage, and their own records have the known errors."], "members": [{"member": "bare AlN(10-10)", "note": "1s of C in AlEt3, bonded to 2 H and C, and to Al of the surface; its own record has a doubt; its sort is unchecked against measurements", "r²SCAN": 289.24, "HSE06": 289.24, "PBEsol": 289.33}, {"member": "bare GaN(10-10)", "note": "1s of C in AlEt3, bonded to 2 H, C and Al, and to Ga of the surface; its sort is unchecked against measurements", "r²SCAN": 289.36, "HSE06": 289.35, "PBEsol": 289.47}], "agreement": {"margin": 0.1, "all methods": {"on_each_member's_sign": {"agree": 2, "disagree": 0}, "on_each_pair's_order": {"agree": 1, "disagree": 0}}, "HSE06 against r²SCAN": {"on_each_member's_sign": {"agree": 2, "disagree": 0}, "on_each_pair's_order": {"agree": 1, "disagree": 0}, "mean_difference": -0.005, "mean_absolute_difference_as_percent_of_the_mean_size": 0.0, "mean_absolute_difference_in_changes_between_members_as_percent_of_their_mean_size": 8.3}, "PBEsol against r²SCAN": {"on_each_member's_sign": {"agree": 2, "disagree": 0}, "on_each_pair's_order": {"agree": 1, "disagree": 0}, "mean_difference": 0.1, "mean_absolute_difference_as_percent_of_the_mean_size": 0.0, "mean_absolute_difference_in_changes_between_members_as_percent_of_their_mean_size": 16.7}}}, {"quantity": "shift from free AlEt3's C bonded to 2 H, C and Al, in eV", "methods_and_checks": ["Plane-wave PAW DFT in VASP 6.6.1, as the difference of total energies with and without a core hole, corrected on a surface for the hole's periodic images. Each functional takes the same structure, which r²SCAN+rVV10 in our DFT code relaxed, mostly from a learned potential's proposal. Each element's binding energies are tied to one measured line, so the functionals' agreement on their size shows little, and it's their changes between members that test them. The runs have a frozen core, and on our test molecules r²SCAN's 2p shifts of Al, Si, P and S were on average 6 to 7% larger than all-electron PySCF's, by up to 0.6 eV, and some metals' were off by as large a share or more. A small shift whose initial- and final-state parts nearly cancel can be off by a larger one. A member with unlike atoms of an element gives the sort that its note names. Unless the quantity names an element, that atom can be of another element from one member to the next, as the one that binds comes first. Outside metals each face has its own zero, its vacuum level, so a change of binding energy between faces includes that of their potentials, and spectra wouldn't show it as it stands. Members can differ in their site and coverage, and their own records have the known errors."], "members": [{"member": "bare AlN(10-10)", "note": "1s of C in AlEt3, bonded to 2 H and C, and to Al of the surface; counted from free AlEt3's C bonded to 2 H, C and Al; its own record has a doubt; its sort is unchecked against measurements", "r²SCAN": -0.12, "HSE06": -0.16, "PBEsol": -0.15}, {"member": "bare GaN(10-10)", "note": "1s of C in AlEt3, bonded to 2 H, C and Al, and to Ga of the surface; counted from free AlEt3's C bonded to 2 H, C and Al; its sort is unchecked against measurements", "r²SCAN": 0.0, "HSE06": -0.05, "PBEsol": -0.01}], "agreement": {"margin": 0.1, "all methods": {"on_each_member's_sign": {"agree": 1, "disagree": 0, "too_close_to_tell": 1}, "on_each_pair's_order": {"agree": 1, "disagree": 0}}, "HSE06 against r²SCAN": {"on_each_member's_sign": {"agree": 1, "disagree": 0, "too_close_to_tell": 1}, "on_each_pair's_order": {"agree": 1, "disagree": 0}, "mean_difference": -0.045, "mean_absolute_difference_as_percent_of_the_mean_size": null, "mean_absolute_difference_in_changes_between_members_as_percent_of_their_mean_size": 8.3}, "PBEsol against r²SCAN": {"on_each_member's_sign": {"agree": 1, "disagree": 0, "too_close_to_tell": 1}, "on_each_pair's_order": {"agree": 1, "disagree": 0}, "mean_difference": -0.02, "mean_absolute_difference_as_percent_of_the_mean_size": null, "mean_absolute_difference_in_changes_between_members_as_percent_of_their_mean_size": 16.7}}}, {"quantity": "shift from free AlEt3's C bonded to 3 H and C, in eV", "methods_and_checks": ["Plane-wave PAW DFT in VASP 6.6.1, as the difference of total energies with and without a core hole, corrected on a surface for the hole's periodic images. Each functional takes the same structure, which r²SCAN+rVV10 in our DFT code relaxed, mostly from a learned potential's proposal. Each element's binding energies are tied to one measured line, so the functionals' agreement on their size shows little, and it's their changes between members that test them. The runs have a frozen core, and on our test molecules r²SCAN's 2p shifts of Al, Si, P and S were on average 6 to 7% larger than all-electron PySCF's, by up to 0.6 eV, and some metals' were off by as large a share or more. A small shift whose initial- and final-state parts nearly cancel can be off by a larger one. A member with unlike atoms of an element gives the sort that its note names. Unless the quantity names an element, that atom can be of another element from one member to the next, as the one that binds comes first. Outside metals each face has its own zero, its vacuum level, so a change of binding energy between faces includes that of their potentials, and spectra wouldn't show it as it stands. Members can differ in their site and coverage, and their own records have the known errors."], "members": [{"member": "bare AlN(10-10)", "note": "1s of C in AlEt3, bonded to 3 H and C; only 2 of the 3 such atoms; counted from free AlEt3's C bonded to 3 H and C; its own record has a doubt; its sort is unchecked against measurements", "r²SCAN": -0.49, "HSE06": -0.49, "PBEsol": -0.55}, {"member": "bare GaN(10-10)", "note": "1s of C in AlEt3, bonded to 3 H and C; counted from free AlEt3's C bonded to 3 H and C; its sort is unchecked against measurements", "r²SCAN": -0.44, "HSE06": -0.46, "PBEsol": -0.48}], "agreement": {"margin": 0.1, "all methods": {"on_each_member's_sign": {"agree": 2, "disagree": 0}, "on_each_pair's_order": {"agree": 0, "disagree": 0, "too_close_to_tell": 1}}, "HSE06 against r²SCAN": {"on_each_member's_sign": {"agree": 2, "disagree": 0}, "on_each_pair's_order": {"agree": 0, "disagree": 0, "too_close_to_tell": 1}, "mean_difference": -0.01, "mean_absolute_difference_as_percent_of_the_mean_size": 2.2, "mean_absolute_difference_in_changes_between_members_as_percent_of_their_mean_size": null}, "PBEsol against r²SCAN": {"on_each_member's_sign": {"agree": 2, "disagree": 0}, "on_each_pair's_order": {"agree": 0, "disagree": 0, "too_close_to_tell": 1}, "mean_difference": -0.05, "mean_absolute_difference_as_percent_of_the_mean_size": 10.8, "mean_absolute_difference_in_changes_between_members_as_percent_of_their_mean_size": null}}}, {"quantity": "shift from the substrate's own line, of a surface atom that the species has changed, in eV", "methods_and_checks": ["Plane-wave PAW DFT in VASP 6.6.1, as the difference of total energies with and without a core hole, corrected on a surface for the hole's periodic images. Each functional takes the same structure, which r²SCAN+rVV10 in our DFT code relaxed, mostly from a learned potential's proposal. Each element's binding energies are tied to one measured line, so the functionals' agreement on their size shows little, and it's their changes between members that test them. The runs have a frozen core, and on our test molecules r²SCAN's 2p shifts of Al, Si, P and S were on average 6 to 7% larger than all-electron PySCF's, by up to 0.6 eV, and some metals' were off by as large a share or more. A small shift whose initial- and final-state parts nearly cancel can be off by a larger one. A member with unlike atoms of an element gives the sort that its note names. Unless the quantity names an element, that atom can be of another element from one member to the next, as the one that binds comes first. Outside metals each face has its own zero, its vacuum level, so a change of binding energy between faces includes that of their potentials, and spectra wouldn't show it as it stands. Members can differ in their site and coverage, and their own records have the known errors."], "members": [{"member": "bare AlN(10-10)", "note": "2p3/2 of surface Al bonded to 3 N, and to C of the species; its own record has a doubt; its sort is unchecked against measurements", "r²SCAN": 0.59, "HSE06": 0.61, "PBEsol": 0.54}, {"member": "bare GaN(10-10)", "note": "2p3/2 of surface Ga bonded to 3 N, and to C of the species; its sort is unchecked against measurements", "r²SCAN": 0.16, "HSE06": 0.19, "PBEsol": 0.14}], "agreement": {"margin": 0.1, "all methods": {"on_each_member's_sign": {"agree": 2, "disagree": 0}, "on_each_pair's_order": {"agree": 1, "disagree": 0}}, "HSE06 against r²SCAN": {"on_each_member's_sign": {"agree": 2, "disagree": 0}, "on_each_pair's_order": {"agree": 1, "disagree": 0}, "mean_difference": 0.025, "mean_absolute_difference_as_percent_of_the_mean_size": 6.7, "mean_absolute_difference_in_changes_between_members_as_percent_of_their_mean_size": 2.3}, "PBEsol against r²SCAN": {"on_each_member's_sign": {"agree": 2, "disagree": 0}, "on_each_pair's_order": {"agree": 1, "disagree": 0}, "mean_difference": -0.035, "mean_absolute_difference_as_percent_of_the_mean_size": 9.3, "mean_absolute_difference_in_changes_between_members_as_percent_of_their_mean_size": 7.0}}}]}